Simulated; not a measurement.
{"formula": "La2Rh3AgGe4", "space_group": "P-4m2", "property": "optical response and colour of a metal", "method": {"name": "r²SCAN", "program": "dft", "known_error": "In our tests on 21 metals, its reflectance near 633 nm missed the measured one by 4 percentage points in the median, but by 19 to 28 in copper, TiN and AuAl₂, and in an earlier test by 38 in VN."}, "notes": ["The spectrum is that of independent particles, without local fields or spin–orbit coupling. The free electrons' damping isn't calculated, but taken as 0.1 eV. The transitions between bands are smeared by 0.1 eV, and their lifetimes, which would smooth peaks and dips, are left out.", "A reflectance is a flat surface's at normal incidence, and the colour is that of its mirror reflection in daylight. They and ε are means over polarisations. The film is free-standing and has that mean ε, and the sunlight is AM1.5G. The sphere is far smaller than the wavelength, and a value for a range is a mean over photon energy.", "r²SCAN misplaces the f levels of La, so the transitions from or to them are unreliable.", "The lowest plasmon is taken as the first energy at which ε₁ rises through zero with an ε₂ under 2, or under 5 if that zero is sharp. The strongest peak of energy loss can lie far higher. Over 8 eV ε₁ often grazes zero, so the plasmon can be many eV wide, and another zero could have counted. Its energy hasn't been tested against measurement."], "values": {"unscreened_plasma_energy_of_free_electrons_eV": 3.98, "least_unscreened_plasma_energy_over_polarisations_eV": 2.63, "polarisation_of_plasmon_and_onset": "across c", "lowest_plasmon_eV": 14.96, "interband_onset_eV": null, "reflectance_percent": {"450 nm": 42, "550 nm": 44, "633 nm": 52, "650 nm": 53}, "permittivity_at_633_nm": {"ε1": -3.6, "ε2": 11}, "interband_ε2": {"0.5 eV": 91, "0.75 eV": 61, "1 eV": 33, "1.25 eV": 23, "1.5 eV": 14, "2 eV": 10, "3 eV": 8.6, "5 eV": 7.4}, "plasmonic_quality_−ε1/ε2_at_633_nm": 0.33, "colour_CIELAB": {"L*": 73, "a*": 5, "b*": 4, "C*": 6}, "sunlight_absorbed_by_an_opaque_piece_percent": 40, "daylight_through_a_10_nm_film_percent": 40, "width_of_hyperbolic_range_eV": 0.0, "absorption_of_a_small_sphere_in_water_um2_per_um3": {"400 to 700 nm": 23, "700 to 1350 nm": 6.5}, "mean_interband_ε2_from_800_to_2500_nm": 42}, "structure": {"cell": {"a": 4.362, "c": 10.1}, "sites": [["La", "2g", 0, 0.5, 0.2593], ["Rh", "1a", 0, 0, 0], ["Rh", "2g", 0, 0.5, 0.6201], ["Ag", "1b", 0.5, 0.5, 0], ["Ge", "1c", 0.5, 0.5, 0.5], ["Ge", "1d", 0, 0, 0.5], ["Ge", "2g", 0, 0.5, 0.8623]], "relaxed_in": "r²SCAN", "starting_structure": "a calculated one from the Alexandria database"}, "ground_state": {"method": "r²SCAN", "program": "dft", "energy_above_hull_meV_per_atom": 70, "magnetic_order": "none"}, "notes_on_the_results": {"notes": ["The free electrons' plasma energy is 3.98 eV (4.5 across c and 2.6 along c). The plasmon is given for light polarised across c, where the crystal conducts best. That polarisation's ε₁ first rises through zero at 2.37 eV, but with an ε₂ of 9.5 that is too damped to count as a plasmon. The lowest zero that is sharp, or has little loss, is the plasmon at 14.96 eV.", "For light polarised across c, the ε₂ of the transitions between bands is already over 1 at 0.3 eV, the lowest energy that is looked at, so no onset is given. A clear window, in which it stays under 1 just above the plasmon, is looked for only where the plasmon lies under 5 eV.", "At 633 nm, depending on the polarisation, it reflects 50% across c and 54% along c, a contrast of 4 points.", "The absorption of a small sphere of it in water has no strong, clear peak between 0.5 and 5 eV, but rises to 56 μm² per μm³ by 5 eV. The sphere's plasmon needs ε₁ near −3.5 and a small ε₂.", "From 4.58 eV to 5.09 eV, ε₁ is negative for one polarisation and positive for another, and that is the widest of several such stretches. But to count as hyperbolic it has to be larger in size than ε₂ in both, and no such range is 0.05 eV wide. Within that stretch it comes nearest at 4.88 eV, where ε is 1.3 + 8.3i across c and −1.2 + 7.7i along c."]}, "run_times": {"this_property": ["r²SCAN single point with independent-particle optics (10 atoms, 294 k-points, 147-point k-mesh for the optics, 173 bands, k·p interpolation between the k-points): 2.4 min on 4 vCPUs (Intel Xeon)."]}}